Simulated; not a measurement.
{"film": "amorphous InGaZnO₄ (cooled at 3 K/ps)", "defect": "an oxygen vacancy", "method": "Plane-wave PAW DFT in VASP 6.6.1, with the potentials In_d, Ga_d_GW, Zn, O and H, at 450 eV, in a periodic amorphous cell of about 72 metal atoms, made self-consistent at the one k-point (¼, ¼, ¼). Each run begins with a rough one in PBEsol, which in a charged cell gives a BRMIX warning, as it starts from neutral atoms. Every run is a single point at a structure that r²SCAN relaxed in our DFT code, in a cell that a learned potential had quenched. A defect's structure is a minimum from a search about one site. It needn't be the lowest there, nor its charge the stable one. The cell has one defect for about 100 O, and a uniform background cancels any charge. Its O are matched to the perfect film's by the least movement, which also names any vacant site, and a distance from the defect is from the nearest of that site and its H. The O K edge is the absorption of X-rays by one O's 1s electron, in the dipole approximation, as the mean of three polarisations. The cell is made self-consistent, without spin, with a whole 1s electron or half of one taken from that O and from the cell, in the meta-GGA r²SCAN or LAK. With that density held, the empty levels are found at four special k-points. A line's energy is its level, plus the cost in total energy of the whole hole in the same functional, plus one constant for each method, which puts crystalline ZnO's highest peak at 537.6 eV, the median of seven published spectra, which span 1.1 eV. Lines are Gaussians, 1 eV wide at half height, and there are no vibrations or excitations of a second electron. Everything is for 528 to 548 eV. The edge is where the cross-section first reaches 0.25 Mb, the mean energy is weighted by it, and a peak is a maximum that stands out by 3% of the highest. An initial-state shift is the depth of r²SCAN's 1s level with no hole, less the mean in the perfect cell. For that, the levels of the half of the atoms that lie furthest from the defect are aligned with the perfect cell's. The O is the hydroxyl's, or at a vacancy the one within 4 Å whose level the vacancy changes most, up or down. It's compared with the O at the same site of the perfect film. A film's spectrum would be the mean over all its O. In, Ga and Zn count as bonded to O within 2.65, 2.35 and 2.5 Å, and to H within 2.45, 2.2 and 2.25, and H to O within 1.3.", "film's_making": "The film is modelled by 8 cubic, periodic and stoichiometric cells of 168 atoms, with no surface and no hydrogen of their own. A learned potential cooled each from a melt, at 3 K/ps from 1,900 to 700 K, at no pressure. r²SCAN relaxed the cells to zero pressure, though a cube keeps a shear stress of about 1 GPa, and aged them: it put a vacancy (neutral, and +2) or a proton at each O, or a hydride beside each metal atom, relaxed, undid that and relaxed again, and kept any form that was over 0.04 eV lower with no O–O or metal–metal bond. A wider search can still find lower ones. A sputtered or ALD film isn't made so, and its structure may differ.", "known_errors": "At three sites in r²SCAN with a whole hole, a 3×3×3 mesh in place of the four k-points changed the cross-section by 1% on average, and moved the edge and peaks by at most 0.1 eV, though a faint peak can come or go. No larger cell was tried, and no second code has repeated a spectrum.", "lab_check": "Six measured peaks of crystalline β-Ga₂O₃, In₂O₃ and Mg(OH)₂ were compared with our nearest ones. On the scale that we had fixed beforehand, from the highest peaks of ZnO and MgO, r²SCAN's with a whole hole were 1.0 eV off on average, or 30% of the peaks' spacing, which misses our bar of 15%. That matched different peaks of MgO, so after seeing the spectra we set the scale here on ZnO alone. On it the miss is 0.5 eV (15%) with a whole hole in either functional, which is no fresh test. Half a hole does as well on the oxides, but gives no separate first peak in the hydroxide. The heights weren't checked, and we found no measured spectrum of a film like these or of a defect.", "series": "O K edges: oxygen vacancies in amorphous InGaZnO₄ (cooled at 3 K/ps)", "cell": {"name": "cell 5, site 127", "atoms_with_no_defect": "In24 Ga24 Zn24 O96", "side_Å": 12.88, "film's_density_g/cm³": 5.88}, "charge": "0", "metals_about_the_vacant_site_in_the_perfect_film": "In2Zn", "atoms_within_4_Å_of_the_defect_or_described_below,_by_their_numbers_in_this_cell,_xyz_in_Å": "the vacant site: 0.00 0.00 0.00; Zn 52: -1.52 0.58 0.17; In 17: 0.30 -1.17 1.41; In 8: 0.77 -0.80 -1.52; O 133: 0.96 -2.63 -0.14; O 103: -1.73 0.97 2.07; O 128: 0.92 0.57 2.75; O 163: 0.32 0.84 -2.83; O 123: -1.33 -1.87 -2.01; O 114: -0.15 2.91 0.94; O 89: -1.86 2.08 -1.25; O 122: -1.47 -2.19 1.85; O 76: 2.94 -0.41 -1.26; O 156: 2.59 1.88 0.58; Ga 28: -0.25 2.03 2.61; O 110: -3.51 0.25 -0.08; Zn 50: -3.03 -1.28 -1.38; Ga 35: 1.65 3.38 0.85; Ga 44: -1.61 3.50 -0.08; Ga 24: 3.51 1.35 -0.94; O 102: 1.71 -2.04 2.82; Zn 70: -1.34 1.69 -3.24; O 108: 1.17 -2.04 -3.23", "O": "atom 108", "is": "the most changed O within 4 Å", "neighbours_(and_how_many_O_each_metal_has)": "Ga at 1.82 Å (4 O), Zn at 2.04 Å (4 O), In at 2.15 Å (5 O)", "from_the_defect_Å": 4.0, "in_the_perfect_film": "Ga at 1.82 Å (4 O), Zn at 2.03 Å (4 O), In at 2.10 Å (6 O)", "moved_from_there_Å": 0.09, "initial-state_shift_in_r²SCAN_eV": -0.15, "of_which_the_change_from_the_perfect_film_eV": -0.15, "absorption_in_the_perfect_film": {"cross-section_in_Mb_at_every_0.5_eV_from_528_eV": {"r²SCAN, whole hole": "0.00 0.00 0.00 0.00 0.00 0.01 0.02 0.07 0.18 0.33 0.54 0.86 1.08 1.06 1.02 0.90 0.74 0.69 0.76 0.78 0.79 0.83 0.81 0.68 0.53 0.48 0.47 0.44 0.44 0.39 0.36 0.35 0.34 0.31 0.29 0.28 0.27 0.28 0.29 0.30 0.34", "r²SCAN, half a hole": "0.00 0.00 0.00 0.00 0.00 0.02 0.06 0.13 0.22 0.32 0.49 0.71 0.88 1.02 1.06 0.97 0.87 0.87 0.91 0.89 0.92 1.06 1.05 0.88 0.76 0.69 0.62 0.61 0.56 0.50 0.46 0.42 0.39 0.37 0.34 0.32 0.32 0.33 0.33 0.36 0.40", "LAK, whole hole": "0.00 0.00 0.00 0.00 0.00 0.01 0.03 0.08 0.19 0.34 0.55 0.86 1.05 1.05 1.01 0.87 0.70 0.67 0.72 0.72 0.74 0.80 0.79 0.66 0.51 0.47 0.45 0.42 0.42 0.39 0.36 0.35 0.33 0.30 0.29 0.27 0.27 0.27 0.28 0.29 0.33"}, "peaks_in_eV_(and_Mb)": {"r²SCAN, whole hole": "534.1 (1.09), 538.6 (0.84)", "r²SCAN, half a hole": "534.9 (1.07), 538.7 (1.09)", "LAK, whole hole": "534.1 (1.06), 538.7 (0.81)"}, "edge_eV": {"r²SCAN, whole hole": 532.25, "r²SCAN, half a hole": 532.15, "LAK, whole hole": 532.21}, "mean_energy_eV": {"r²SCAN, whole hole": 538.42, "r²SCAN, half a hole": 538.74, "LAK, whole hole": 538.39}}, "absorption_with_the_defect": {"cross-section_in_Mb_at_every_0.5_eV_from_528_eV": {"r²SCAN, whole hole": "0.00 0.00 0.00 0.00 0.00 0.01 0.03 0.10 0.25 0.46 0.62 0.75 0.83 0.86 0.93 0.95 0.90 0.87 0.85 0.84 0.84 0.83 0.78 0.67 0.55 0.50 0.45 0.40 0.36 0.32 0.32 0.31 0.31 0.32 0.32 0.30 0.29 0.29 0.29 0.30 0.34", "r²SCAN, half a hole": "0.00 0.00 0.00 0.00 0.01 0.03 0.08 0.18 0.32 0.41 0.48 0.60 0.74 0.85 0.94 0.97 0.96 0.98 1.03 1.03 1.06 1.09 1.02 0.89 0.80 0.69 0.60 0.54 0.47 0.42 0.39 0.37 0.38 0.39 0.37 0.35 0.34 0.33 0.33 0.36 0.40", "LAK, whole hole": "0.00 0.00 0.00 0.00 0.00 0.01 0.04 0.11 0.26 0.47 0.64 0.76 0.80 0.83 0.91 0.92 0.87 0.83 0.80 0.78 0.80 0.81 0.77 0.66 0.53 0.49 0.43 0.38 0.35 0.32 0.32 0.31 0.30 0.30 0.31 0.30 0.28 0.28 0.28 0.29 0.33"}, "peaks_in_eV_(and_Mb)": {"r²SCAN, whole hole": "535.3 (0.95)", "r²SCAN, half a hole": "538.4 (1.09)", "LAK, whole hole": "535.2 (0.93)"}, "edge_eV": {"r²SCAN, whole hole": 532.0, "r²SCAN, half a hole": 531.75, "LAK, whole hole": 531.98}, "mean_energy_eV": {"r²SCAN, whole hole": 538.37, "r²SCAN, half a hole": 538.68, "LAK, whole hole": 538.34}}, "change_from_the_perfect_film_eV": {"edge": {"r²SCAN, whole hole": -0.25, "r²SCAN, half a hole": -0.39, "LAK, whole hole": -0.23}, "mean energy": {"r²SCAN, whole hole": -0.05, "r²SCAN, half a hole": -0.06, "LAK, whole hole": -0.05}}, "run_times": ["r²SCAN ground state, with core levels and field gradients, in VASP, 2 runs (167 to 168 atoms): 863 to 937 s each on 16 vCPUs (AMD EPYC).", "r²SCAN single point with a core hole, and its absorption at that density, in VASP, 2 runs (167 to 168 atoms): 2,484 to 2,602 s each on 16 vCPUs (AMD EPYC, Intel Xeon).", "r²SCAN single point with half a core hole, and its absorption at that density, in VASP, 2 runs (167 to 168 atoms): 2,117 to 2,254 s each on 16 vCPUs (AMD EPYC).", "LAK single point with a core hole, and its absorption at that density, in VASP, 2 runs (167 to 168 atoms): 2,573 to 2,667 s each on 16 vCPUs (AMD EPYC).", "LAK ground state, with core levels and field gradients, in VASP, 2 runs (167 to 168 atoms): 653 to 1,425 s each on 16 vCPUs (Intel Xeon)."]}